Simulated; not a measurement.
{"formula": "Co2(AsO4)Cl", "space_group": "P2_1/m", "property": "dielectric response", "method": {"name": "r²SCAN+U (U = 2.3 eV on Co) finite displacements for the vibrations and the Born charges, by forces and Berry phases, and HSE06 perturbation theory for the electronic permittivity, at 0 K, in its magnetic order", "program": "dft", "known_error": "In our tests of this method on magnetic insulators in which HSE06 gave a value, most of them with a U, the electronic permittivity was typically 5% from the measured one (12 crystals, whose mean errors reached 10%), and the static one typically 7% (15, many measured at room temperature, whose mean errors reached 21%)."}, "notes": ["Perturbation theory here doesn't take r²SCAN with spin, so the electronic permittivity is HSE06's, on the same structure.", "The indices and the reflectance, at normal incidence, hold well below the gap and above the vibrations, and the polarisability is by Clausius and Mossotti's relation. A single permittivity is a mean over directions, and the single index and the reflectance follow from the mean electronic permittivity. The principal indices are listed lowest first, and the birefringence is their spread.", "Tensors have x along a and y in the plane of a and b, and a Born tensor is that of the atom at its site's listed position, with a row for each direction of the field. An element's sites are numbered in the structure's order.", "The listed frequencies are harmonic, at Γ and transverse, with each degenerate set given once. Stability away from Γ wasn't calculated.", "The remaining notes are on the crystal's structure and ground state.", "In our tests on oxides, the gap in r²SCAN with a U missed measured ones by 0.5 eV on average, and was about as often too wide as too narrow.", "r²SCAN+U can choose the wrong magnetic order, or give one to a crystal that really has none."], "structure": {"cell": {"a": 4.979, "b": 6.672, "c": 6.791, "beta": 90.77}, "sites": [["Co", "2a", 0, 0, 0], ["Co", "2e", 0.3485, 0.25, 0.2649], ["As", "2e", 0.4928, 0.25, 0.7622], ["O", "2e", 0.2451, 0.25, 0.9396], ["O", "2e", 0.33, 0.25, 0.5494], ["O", "4f", 0.3079, 0.5468, 0.1989], ["Cl", "2e", 0.8352, 0.25, 0.2424]], "relaxed_in": "r²SCAN+U (U = 2.3 eV on Co)", "starting_structure": "a measured one from the Crystallography Open Database"}, "values": {"static_permittivity": 7.17, "electronic_permittivity": 3.44, "ionic_permittivity": 3.73, "refractive_index": 1.85, "principal_refractive_indices": [1.826, 1.849, 1.888], "birefringence": 0.062, "reflectance_below_the_gap": 0.09, "electronic_polarisability_Å3_per_formula_unit": 12.1, "static_permittivity_tensor": [[7.08, 0, 0.03], [0, 7.52, 0], [0.03, 0, 6.92]], "electronic_permittivity_tensor": [[3.53, 0, 0.08], [0, 3.42, 0], [0.08, 0, 3.37]], "born_charges_e": [{"site": "Co1", "mean": 2.23, "tensor": [[2.55, 0.32, 0.42], [-0.03, 2.24, -0.04], [0.24, -0.06, 1.9]]}, {"site": "Co2", "mean": 2.42, "tensor": [[2.02, 0, 0.14], [0, 2.52, 0], [0.1, 0, 2.74]]}, {"site": "As", "mean": 3.76, "tensor": [[3.5, 0, -0.3], [0, 3.84, 0], [0.2, 0, 3.94]]}, {"site": "O1", "mean": -1.95, "tensor": [[-2.05, 0, 0.61], [0, -1.75, 0], [0.64, 0, -2.05]]}, {"site": "O2", "mean": -1.73, "tensor": [[-1.09, 0, -0.22], [0, -1.04, 0], [-0.44, 0, -3.04]]}, {"site": "O3", "mean": -1.86, "tensor": [[-1.74, -0.43, -0.42], [-0.63, -2.46, -0.13], [-0.47, -0.12, -1.38]]}, {"site": "Cl", "mean": -1.02, "tensor": [[-1.45, 0, 0.19], [0, -0.89, 0], [0.19, 0, -0.73]]}], "infrared_active_frequencies_cm-1": [117, 129, 145, 155, 171, 183, 191, 223, 223, 239, 242, 244, 278, 290, 297, 360, 403, 412, 467, 486, 721, 784, 827, 933], "permittivity_that_each_adds": [0.0, 0.03, 0.08, 0.11, 0.03, 0.11, 0.47, 0.22, 0.0, 0.03, 0.7, 0.09, 0.13, 0.3, 0.22, 0.11, 0.0, 0.06, 0.27, 0.26, 0.16, 0.18, 0.05, 0.11], "other_optical_frequencies_cm-1": [102, 118, 125, 129, 151, 166, 174, 198, 217, 259, 284, 309, 371, 416, 422, 465, 486, 702, 792, 814, 920], "highest_polar_longitudinal_frequency_cm-1": 986}, "ground_state": {"method": "r²SCAN+U", "program": "dft", "energy_above_hull_meV_per_atom": 0, "magnetic_order": "antiferromagnetic"}, "notes_on_the_results": {"notes": ["Of the 3.73 that the ions add to the mean permittivity, 0.70 comes from the vibration at 242 cm⁻¹ (kinetic energy 51% Co, 25% Cl and 20% O), 0.47 from that at 191 cm⁻¹ (37% Co, 33% Cl and 28% O) and 0.30 from that at 290 cm⁻¹ (46% O, 30% Co and 21% Cl). The lowest vibration that adds 0.1 or more is at 155 cm⁻¹ (41% O, 38% Co and 15% Cl), and adds 0.11. The polar vibrations' mean frequency, weighted by what each adds and taken over inverse squares, is 257 cm⁻¹.", "The lowest optical vibration's kinetic energy is 64% Co and 20% O, and the highest one's 86% O and 13% As.", "The structure's symmetry forbids piezoelectricity.", "A comparison in PBEsol, with a U of 3.32 eV on Co, on the crystal relaxed again, gave no result. One of its runs stopped before its end. That relaxation, and any run in PBEsol with phonons or Berry phases, count in this record's times, but not in its values."]}, "run_times": {"this_property": ["r²SCAN+U finite-difference Γ-point phonons with their ground state (32 atoms, 24 k-points, spin-polarised): 25 min on 16 vCPUs (AMD EPYC).", "r²SCAN+U single point with Berry-phase polarisation, 30 runs (32 atoms, 36 k-points, spin-polarised): 30 to 85 s each on 16 vCPUs, summing to 27 min.", "HSE06 single point (32 atoms, 8 k-points, spin-polarised): 7.1 min on 16 vCPUs (AMD EPYC).", "HSE06 DFPT permittivity and Born charges with their ground state (32 atoms, 8 k-points, further k-points of its own for the field's response, spin-polarised): 12 min on 32 vCPUs (AMD EPYC).", "PBEsol+U single point, 2 runs (32 atoms, 24 k-points, spin-polarised): 33 to 50 s each on 4 vCPUs (AMD EPYC).", "PBEsol+U single point (32 atoms, 90 k-points, spin-polarised): 23 s on 16 vCPUs (AMD EPYC).", "PBEsol+U search for the lowest filling of the orbitals (32 atoms, 8 k-points, spin-polarised, light settings): 2.9 min on 4 vCPUs (AMD EPYC).", "PBEsol+U relaxation (32 atoms, 24 k-points, spin-polarised, 6 steps): 23 s on 16 vCPUs (AMD EPYC).", "PBEsol+U single point with band energies, 3 runs (32 atoms, 90 k-points, spin-polarised): from 23 s (bands at 9 k-points) to 54 s (bands at 76 k-points) on 16 vCPUs (AMD EPYC), summing to 1.8 min.", "PBEsol+U DFPT Γ-point phonons, permittivity and Born charges with their ground state, unfinished (32 atoms, 36 k-points, spin-polarised): 82 min on 16 vCPUs (Intel Xeon).", "Together these used 45 vCPU-hours."]}}